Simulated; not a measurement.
{"formula": "HfZr6Rh2", "space_group": "C2/m", "property": "electric field gradients and quadrupole couplings", "method": {"name": "r²SCAN", "program": "dft", "known_error": "In our tests on 74 crystals, 83 quadrupole couplings of various elements lay typically 10% from the measured ones, and within 25% four times in five, though small ones can be far off."}, "notes": ["The gradients are for atoms at rest. Vzz is the tensor's principal value of largest size. A coupling is the size of eQVzz/h, for the isotope's tabulated quadrupole moment Q (Stone, IAEA, INDC(NDS)-0833, 2021). A site's number counts its element's sites in the structure's order.", "Spin–orbit coupling is left out, which can move the gradients at and beside Hf. In our tests it moved some heavy elements' by next to nothing, and Bi's in Bi₂Se₃ by over half."], "caution": "Some of these results are doubtful; see the notes after them.", "structure": {"cell": {"a": 10.961, "b": 3.379, "c": 10.421, "beta": 108.43}, "sites": [["Hf", "2a", 0, 0, 0], ["Zr", "4i", 0.0161, 0, 0.3269], ["Zr", "4i", 0.3172, 0, 0.119], ["Zr", "4i", 0.3256, 0, 0.4263], ["Rh", "4i", 0.3449, 0, 0.7925]], "relaxed_in": "r²SCAN", "starting_structure": "a calculated one from the Alexandria database"}, "values": {"sites": {"Hf": {"Vzz_1e21_V_per_m2": -8.35, "asymmetry": 0.19, "Vzz_axis": "at 37° to its shortest bond (to Rh)", "isotope": "177Hf", "quadrupole_coupling_size_MHz": 680, "highest_NQR_line_MHz": 145}, "Zr1": {"Vzz_1e21_V_per_m2": 5.33, "asymmetry": 0.11, "isotope": "91Zr", "quadrupole_coupling_size_MHz": 22.7, "highest_NQR_line_MHz": 6.79}, "Zr2": {"Vzz_1e21_V_per_m2": 7.2, "asymmetry": 0.32, "isotope": "91Zr", "quadrupole_coupling_size_MHz": 30.6, "highest_NQR_line_MHz": 9.01}, "Zr3": {"Vzz_1e21_V_per_m2": 4.44, "asymmetry": 0.2, "isotope": "91Zr", "quadrupole_coupling_size_MHz": 18.9, "highest_NQR_line_MHz": 5.62}, "Rh": {"Vzz_1e21_V_per_m2": -3.71, "asymmetry": 0.88}}}, "ground_state": {"method": "r²SCAN", "program": "dft", "energy_above_hull_meV_per_atom": 41, "magnetic_order": "none"}, "notes_on_the_results": {"notes": ["At Zr1, Zr2, Zr3 and Rh, a coarser mesh of k-points may change the gradient by up to a quarter, or by 0.04 × 10²¹ V/m² where it is small.", "Where the asymmetry is near 1, Vzz's sign and axis say little."]}, "run_times": {"this_property": ["r²SCAN single point with electric field gradients, 2 runs (9 atoms): 25 s (1,080 k-points) and 39 s (2,304 k-points) on 16 vCPUs (AMD EPYC)."]}}